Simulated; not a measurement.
{"formula": "Ba2ScInTe5", "space_group": "Cmc2_1", "property": "refractive index and optical absorption", "method": {"name": "r²SCAN+rVV10 by independent particles, moved to HSE06's gap, without excitons, local fields, phonons or spin–orbit coupling", "program": "dft", "known_error": "In our tests on 54 crystals with direct gaps over 1.2 eV, it missed the refractive index measured below the gap by 3% on average, while Abbe numbers were about a quarter too high, and absorption near the edge was often only half the measured."}, "notes": ["If p, d or f levels of Te form a band edge, spin–orbit coupling mixes them, which can brighten a weak or forbidden transition, though not one that parity forbids.", "The onsets share the error of HSE06's gap. In our tests on 150 semiconductors to which it gave 1 to 4 eV, HSE06 missed the measured gap by 0.3 eV on average, and was up to about 1 eV too narrow in ionic ones.", "The remaining notes are on the crystal's structure and ground state.", "Without spin–orbit coupling, a narrow gap in r²SCAN+rVV10 of a compound of Sb, Te, Hg or Tl can be too wide as well as too narrow.", "With spin–orbit coupling a gap in r²SCAN+rVV10 is usually too narrow, so it needn't be nearer the real one than the gap without."], "caution": "Some of these results are doubtful; see the notes after them.", "structure": {"cell": {"a": 4.477, "b": 20.053, "c": 14.099}, "sites": [["Ba", "4a", 0, 0.1203, 0], ["Ba", "4a", 0, 0.1328, 0.3715], ["Sc", "4a", 0, 0.2104, 0.6654], ["In", "4a", 0, 0.443, 0.2494], ["Te", "4a", 0, 0.0533, 0.6306], ["Te", "4a", 0, 0.2915, 0.031], ["Te", "4a", 0, 0.3071, 0.3124], ["Te", "4a", 0, 0.3516, 0.6831], ["Te", "4a", 0, 0.4955, 0.9216]], "relaxed_in": "r²SCAN+rVV10", "starting_structure": "a calculated one from the Alexandria database"}, "values": {"refractive_index_at_long_wavelengths": 2.83, "electronic_permittivity": 7.99, "refractive_index_at_589_nm": 3.39, "refractive_index_at_589_nm_by_polarisation": {"along a": 3.6, "along b": 3.14, "along c": 3.41}, "birefringence_at_long_wavelengths": 0.123, "birefringence_at_589_nm": 0.46, "abbe_number": null, "onset_of_direct_absorption_at_1_per_μm_eV": 1.6, "onset_above_band_gap_eV": 0.1, "onset_of_direct_absorption_at_10_per_μm_eV": 2.37, "direct_absorption_at_589_nm_per_μm": 5.7, "efficiency_of_an_ideal_solar_cell_0.5_μm_thick_by_direct_absorption_percent": 27.8}, "ground_state": {"method": "r²SCAN+rVV10", "program": "dft", "energy_above_hull_meV_per_atom": 5, "magnetic_order": "none"}, "notes_on_the_results": {"notes": ["Every transition is moved up by 0.34 eV, which makes the least direct gap 1.50 eV, as in HSE06. That is also its band gap.", "The transition across r²SCAN+rVV10's least direct gap, at Γ, is weak: its Kane energy 2|p|²/m is 0.54 eV, as a mean over polarisations (0.00 along a, 1.6 along b and 0.00 along c). The first transition at that point whose mean Kane energy is 1 eV or more lies 0.07 eV higher.", "The polarisations' onsets lie close together: their spread, from where one reaches 1 per μm to where all do, is 0.02 eV.", "Up to 8 eV, the mean ε₂, smoothed by 0.1 eV, has a peak of 10 at 5.3 eV.", "Light of 589 nm lies above the direct gap, so the index there is the real part of a complex one, which we haven't tested and which can change fast with the wavelength. The mean index rises by 0.2956 from 656 to 486 nm, for an Abbe number of 8.1, which doesn't count, since the crystal absorbs at or near those wavelengths.", "Sunlight (AM1.5G) offers 29.0 mA/cm² above the band gap of 1.50 eV, of which a film 500 nm thick on a mirror, with no reflection at its front, absorbs 25.2. With only the radiative loss of a perfect absorber with that gap, a film's efficiency would be 27.8%.", "Spin–orbit coupling, which is left out, narrows the least direct gap by 0.27 eV, and may move the onsets by as much. The absorption at 589 nm could then be much stronger."]}, "run_times": {"this_property": ["HSE06 single point with band energies (18 atoms, 24 k-points, bands at 3 k-points): 62 s on 32 vCPUs (AMD EPYC).", "r²SCAN+rVV10 single point with independent-particle optics (18 atoms, 40 k-points, 20-point k-mesh for the optics, 262 bands, k·p interpolation between the k-points): 4.2 min on 4 vCPUs (AMD EPYC).", "r²SCAN+rVV10 single point with independent-particle optics (18 atoms, 40 k-points, 1 k-point for the optics, 61 empty bands): 1.9 min on 4 vCPUs (AMD EPYC).", "Together these used 58 vCPU-minutes."]}}